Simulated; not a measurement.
{"formula": "Pd5Ga", "space_group": "Cmmm", "property": "orbital make-up of the electronic states", "method": {"name": "r²SCAN, with Löwdin's projections of the states", "program": "our DFT code", "known_error": "In our tests on 61 crystals, our DFT code and VASP agreed within 0.05 eV on a centre and 1 point on a share nine times in ten, but another choice of orbitals often changes a share by 10 to 60% of itself, and typically moves a centre by 0.1 eV, or by 0.3 for an early metal's d and 0.7 for a metal's p."}, "notes": ["Our DFT code projects the states on free atoms' orbitals, made orthogonal by Löwdin's method, and our own script averages over energy, so counts and shares are approximate.", "A shell's centre is the mean energy of the middle 80% of its filled states, over all its element's atoms, and its marks are the means around their 10% and 90% points. Its count includes its share of the bonds, so a formally empty shell has one too.", "Energies are from the Fermi level, and states are counted down to −12 eV, or −17 for Ga 4s and Ga 4p. A shell may have gaps between its marks, so its centre is a mean and needn't be a level. Weight in a distant band can pull a mark far out, and the centre too.", "Densities of states are of both spins, and are converged to about 5%, except beside narrow peaks and in dips. Those at the Fermi level are averaged over about 0.1 eV, so beside a steep edge they take in its tail.", "The rest of the states lies in shells that aren't named, such as most elements' outer s, or in no orbital, as between the atoms. Most metals' empty p shells aren't projected on, so their neighbours' counts and shares take in part of that weight."], "caution": "The crystal's structure or ground state is in some doubt; see the notes after the results.", "values": {"filled_shells": {"Pd 4d": {"electrons_per_atom": 9.3, "centre_eV": -2.63, "lower_mark_eV": -4.7, "upper_mark_eV": -0.7}, "Ga 4s": {"electrons_per_atom": 1.2, "centre_eV": -6.93, "lower_mark_eV": -8.4, "upper_mark_eV": -1.5}, "Ga 4p": {"electrons_per_atom": 2.0, "centre_eV": -3.92, "lower_mark_eV": -5.6, "upper_mark_eV": -1.3}}, "states_at_the_fermi_level_per_eV_per_atom": 0.9, "mean_states_per_eV_per_atom_in_ranges_from_the_fermi_level": {"−1.5 to 0 eV": 1.56, "−0.3 to 0 eV": 1.15, "0 to 0.3 eV": 0.51, "0 to 1.5 eV": 0.35}, "shares_at_the_fermi_level_percent": {"Pd 4d": 90, "Ga 4p": 3, "Ga 4s": 2, "the rest": 6}, "states_at_the_fermi_level_per_eV_per_atom_of_its_element": {"Pd 4d": 0.96, "Ga 4s": 0.098, "Ga 4p": 0.15}}, "structure": {"cell": {"a": 3.897, "b": 11.354, "c": 3.991}, "sites": [["Pd", "2a", 0, 0, 0], ["Pd", "4i", 0, 0.3359, 0], ["Pd", "4j", 0, 0.1623, 0.5], ["Ga", "2c", 0.5, 0, 0.5]], "relaxed_in": "r²SCAN", "starting_structure": "a calculated one from the Alexandria database"}, "ground_state": {"method": "r²SCAN", "program": "our DFT code", "energy_above_hull_meV_per_atom": 22, "magnetic_order": "none"}, "notes_on_the_results": {"notes": ["Within 1.5 eV of the Fermi level the density of states, per eV and atom and averaged over about 0.1 eV, is highest (2.14) at −1.20 eV. Within 1.5 eV of the Fermi level it is lowest (0.25) at +1.30 eV.", "The remaining notes are on the crystal's structure and ground state.", "The crystal lies 22 meV per atom above another structure of this formula, one built by analogy with a form of Pd₅Al, in space group Pnma."]}, "run_times": {"this_property": ["Our DFT code, r²SCAN single point with density of states (6 atoms, 900 k-points, 5,508-point k-mesh for the density of states): 38 s on 16 vCPUs (Intel Xeon)."]}}